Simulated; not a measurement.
{"formula": "TiSnO4", "space_group": "Cm", "property": "Seebeck coefficient against doping and temperature", "of": {"carriers": "electrons"}, "method": {"name": "Boltzmann equation at a constant relaxation time, on HSE06's bands with spin–orbit coupling, as our own script fitted them to its levels and r²SCAN's", "program": "The DFT code and BoltzTraP2 26.3.1"}, "notes": ["BoltzTraP2 interpolated the bands from 103 k-points that symmetry leaves distinct, and misses further points near the edges by about 1 meV.", "Each mass is that of one parabolic band with as many electrons and the same conductivity or Seebeck coefficient.", "The values without an axis are for grains of all orientations side by side. In so low a symmetry the axes are the conductivity's principal ones, which are found anew at each doping and temperature.", "While one sign of carrier conducts, the coefficient depends on how the relaxation time changes with energy, and not on its length. The second set of values has scattering in proportion to the density of states, which in doped crystals missed measurements by more, nearly always falling short, and sometimes had the wrong sign.", "The highest power factor is sought among the dopings of 10¹⁷ to 10²¹ per cm³ that give the coefficient the carriers' own sign, and leave the Fermi level within 0.5 eV of the gap.", "Doping only moves the Fermi level in the static crystal's bands, which is crude at 10²¹ per cm³. Phonon drag and polarons are left out, and whether the crystal can be so doped or so heated isn't calculated.", "The remaining notes are on the crystal's structure and ground state.", "The gap in r²SCAN is typically 20 to 30% too narrow, by our tests."], "caution": "Some of these results are doubtful; see the notes after them.", "structure": {"cell": {"a": 9.078, "b": 6.603, "c": 7.346, "beta": 112.33}, "sites": [["Ti", "2a", 0, 0, 0], ["Ti", "2a", 0.02, 0, 0.5073], ["Ti", "2a", 0.3414, 0, 0.8175], ["Sn", "2a", 0.343, 0, 0.317], ["Sn", "2a", 0.6761, 0, 0.1499], ["Sn", "2a", 0.6811, 0, 0.6532], ["O", "2a", 0.1153, 0, 0.7772], ["O", "2a", 0.2446, 0, 0.5303], ["O", "2a", 0.4383, 0, 0.1052], ["O", "2a", 0.5667, 0, 0.8463], ["O", "2a", 0.7909, 0, 0.4534], ["O", "2a", 0.9136, 0, 0.1893], ["O", "4b", 0.0144, 0.297, 0.4802], ["O", "4b", 0.1692, 0.1922, 0.1442], ["O", "4b", 0.351, 0.3019, 0.829]], "relaxed_in": "r²SCAN", "starting_structure": "a calculated one from the Materials Project"}, "values": {"net_doping_per_cm3": [1e+18, 1e+19, 1e+20, 1e+21], "seebeck_coefficient_microvolt_per_K": {"300 K": [-518, -322, -146, -47], "600 K": [-620, -423, -234, -87], "900 K": [-682, -484, -290, -120]}, "seebeck_coefficient_with_scattering_by_density_of_states_microvolt_per_K": {"300 K": [-457, -263, -93, -5], "600 K": [-550, -353, -165, -20], "900 K": [-608, -410, -216, -46]}, "seebeck_coefficient_by_axis_microvolt_per_K": {"best conducting": {"300 K": [-524, -328, -153, -51], "600 K": [-631, -433, -244, -93], "900 K": [-691, -493, -299, -124]}, "second": {"300 K": [-513, -316, -139, -45], "600 K": [-612, -415, -226, -88], "900 K": [-677, -480, -286, -122]}, "third": {"300 K": [-513, -317, -140, -37], "600 K": [-610, -413, -223, -71], "900 K": [-669, -471, -276, -106]}}, "conductivity_over_relaxation_time_1e18_per_ohm_m_s": {"300 K": [0.022, 0.22, 2.0, 15], "600 K": [0.019, 0.19, 1.8, 13], "900 K": [0.015, 0.15, 1.4, 11]}, "conductivity_over_relaxation_time_by_axis_1e18_per_ohm_m_s": {"best conducting": {"300 K": [0.029, 0.29, 2.8, 24], "600 K": [0.026, 0.26, 2.6, 21], "900 K": [0.022, 0.22, 2.2, 17]}, "second": {"300 K": [0.02, 0.2, 1.8, 12], "600 K": [0.016, 0.16, 1.5, 11], "900 K": [0.013, 0.12, 1.2, 8.8]}, "third": {"300 K": [0.017, 0.16, 1.5, 9.7], "600 K": [0.013, 0.13, 1.2, 8.2], "900 K": [0.01, 0.099, 0.95, 6.6]}}, "fermi_level_above_the_conduction_band_bottom_eV": {"300 K": [-0.09, -0.03, 0.05, 0.23], "600 K": [-0.24, -0.12, 0.01, 0.21], "900 K": [-0.43, -0.25, -0.06, 0.17]}, "conductivity_mass_in_electron_masses": {"300 K": [1.3, 1.3, 1.4, 1.9], "600 K": [1.5, 1.5, 1.6, 2.1], "900 K": [1.9, 1.9, 2.0, 2.6]}, "seebeck_mass_in_electron_masses": {"300 K": [1.2, 1.2, 1.3, 1.6], "600 K": [1.3, 1.3, 1.4, 1.5], "900 K": [1.4, 1.4, 1.5, 1.5]}, "highest_power_factor_over_relaxation_time_1e10_W_per_m_K2_s": {"300 K": 4.4, "600 K": 12, "900 K": 17}, "doping_at_that_power_factor_per_cm3": {"300 K": 1e+20, "600 K": 4e+20, "900 K": 5e+20}, "seebeck_coefficient_at_that_power_factor_microvolt_per_K": {"300 K": -127, "600 K": -142, "900 K": -167}, "gap_of_these_bands_eV": 3.67}, "ground_state": {"method": "r²SCAN", "program": "dft", "energy_above_hull_meV_per_atom": 34, "magnetic_order": "none"}, "notes_on_the_results": {"notes": ["The bands are r²SCAN's, corrected by a fit to HSE06's own levels at 38 k-points. Near the edges the fit misses a point that is left out of it by about 4 meV, on average.", "The bands have a gap of 3.67 eV, against a gap of 2.43 eV in r²SCAN with spin–orbit coupling.", "Within 0.3 eV of their bottom, the conduction bands have minima at Γ (one valley).", "The remaining notes are on the crystal's structure and ground state.", "Another structure of this formula, one from the Materials Project in space group Cmmm, lies 9 meV per atom below the crystal."], "on_the_method": {"known_error": "In our only tests with gaps over 1 eV in r²SCAN, on three oxides and TiCoSb, whose gaps reach 2.2 eV, it fell short of all 14 measured coefficients, typically by a third."}}, "run_times": {"this_property": ["r²SCAN+SOC single point with band energies, 3 runs (18 atoms, 48 k-points): from 19 s (bands at 8 k-points) to 46 s (bands at 70 k-points) on 16 vCPUs (AMD EPYC), summing to 1.7 min.", "Gaussian-process model of a hybrid's correction to the bands, 3 runs: 1 to 4 s each on 4 vCPUs (AMD EPYC), summing to 7 s.", "HSE06+SOC single point with band energies, 2 runs (18 atoms, 18 k-points, light settings): 4.3 min (bands at 12 k-points) and 7.1 min (bands at 18 k-points) on 16 vCPUs (AMD EPYC).", "BoltzTraP2, band interpolation and Boltzmann transport (18 atoms, 32 bands, 103 irreducible k-points): 14 s on 4 vCPUs (AMD EPYC).", "BoltzTraP2, band interpolation and search for valleys (18 atoms, 32 bands, 103 irreducible k-points): 3 s on 4 vCPUs (AMD EPYC).", "Together these used 3.5 vCPU-hours."]}}